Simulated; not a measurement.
{"step": "MoO2Br2* + H* → MoO2Br* + HBr*", "face": "tetragonal MoSi₂(110)", "about": "Part of a network of reactions for the thermal atomic layer deposition of MoSi2 on itself. The slab was cut from the crystal at rev-vdW-DF2's lattice (a = 3.215, c = 7.867 Å), and is 6.8 Å thick, with its lowest 50% of atoms held and Mo and Si outermost. In rev-vdW-DF2 its surface energy is 8% above that of the lowest face that was tried, (112), at chemical potentials midway between those of the film's equilibria with its two neighbouring solids. In rev-vdW-DF2's tests of this slab with Cl, CO and an adatom, a finer k-mesh than the energies' moved an energy of adsorption by up to 0.005 eV (0.2%), a wider cell (where the site was the same) by 0.007 eV (0.3%), and more held layers by 0.04 eV (2.1%), where the percentages are of those energies' mean size. The film is taken to be this form of the crystal, though it may grow in another, or be amorphous.", "method": "Plane-wave PAW DFT in our DFT code. rev-vdW-DF2 made the structures and vibrations, from starts that learned potentials proposed, and r²SCAN+rVV10, optB88-vdW and RPBE are single points on those structures. optB88-vdW is close kin to rev-vdW-DF2, so their agreement shows little, and RPBE has no dispersion, so it binds large fragments too weakly. A star marks what is adsorbed. Each fragment is alone in its cell on a clean face, where a film that grows is crowded and rough. Energies are electronic, with no zero-point energy unless they say so. The slab is Mo28Si56, with its lowest 42 atoms held, in a cell of 1.25 nm² by 22.5 Å, with a dipole correction. Its k-mesh is 2×2 shifted for structures and 3×3 for energies, which are extrapolated from a Gaussian smearing of 0.2 eV. Each energy had a search for lower electronic states. rev-vdW-DF2's also tested for a magnet, and the other methods have spin only where it found one. Wavenumbers are with the slab held still, so by the reduced mass the stretch of a bond to one of its atoms is too low, by up to about half where that atom is much the lighter. Reactants and products are each at their lowest found, and apart, from runs that aren't among those timed here. For a metal complex that any cycle doses, a whole silane, H2, O2, O3 and N2O, that is only among the forms in which it lands from the gas. Atoms count as bonded within 1.22 times the sum of their covalent radii plus 0.1 Å, and hollows of different stacking aren't told apart.", "search": "The learned potential PET-MAD began 18 scans and 40 guesses with the bonds half made, and refined the lowest, which it also tried at 24 other places. Another learned potential climbed from 32 copies of the lowest tops. DFT tried 3 of the lowest paths, and a lower one may exist. Moves between sites and conformers are taken to be faster than the step. One calculator jumped between all these structures, which is the likely cause of any warning on its trajectory's energy.", "known_errors": ["Against 15 barriers of small molecules on Ru, Rh, Ir and NiAl, derived from measurements (three are those of functionals that match molecular beams, one of them RPBE), the mean absolute error was 0.41 eV (46% of the mean size) in rev-vdW-DF2, 0.50 (55%) in r²SCAN+rVV10, 0.35 (39%) in optB88-vdW and 0.16 (18%) in RPBE. On average rev-vdW-DF2 put the 7 from the gas 0.56 eV (77%) too low, the 5 splittings on the surface 0.29 eV (31%) too low and the 3 recombinations 0.28 eV (22%) too high. In rev-vdW-DF2, 29 differences between them of over 0.2 eV (0.87 on average) were 58% off, and 86% had the right sign. So rev-vdW-DF2 missed our pass mark (0.2 eV and 25%, with differences under 50% off and 85% right in sign). RPBE met it. Trends between faces are barely tested. No measured case had a halogen, a precursor or a large ligand, or was on Mo or a silicide.", "In all 26 whole reactions that were checked against tabulated enthalpies (of metal halides, carbonyls and RuO₄), all four methods put the way from the gaseous precursor to the film too far uphill, by a mean 1.6 to 1.9 eV a molecule (47% to 57% of the mean size). Their spread doesn't show this error, and how it's shared among the steps is unknown.", "A random 162 steps were searched again on PET-MAD alone, about three times as hard and from another seed. In rev-vdW-DF2 its top was over 0.1 eV lower (about 14% of a typical barrier) in 24, and that much higher in 11. Only 10 of the lower ones were converged saddles that lead to the products, and those were at most 0.5 eV lower.", "As a test of the program alone, VASP made r²SCAN+rVV10 single points on the same structures for 1099 steps of smaller fragments without spin. Its barriers differed from our DFT code's by a mean 0.004 eV (0.6% of their mean size), and by at most 0.03."], "outcome": "The top is a saddle that was converged on DFT's forces, with a negative curvature along its mode. DFT relaxations from its two sides gave the structures before and after it. Those could stop at 0.05 eV/Å, so either may be a shelf and no true minimum. The saddle's mode hardly changes the reacting Mo–Br or Br–H distance, so it's mainly another motion, such as a turn, a slide or an approach to the slab.", "top_above_the_reactants_eV": {"rev-vdW-DF2": 1.5, "r²SCAN+rVV10": 1.6, "optB88-vdW": 1.55, "RPBE": 1.24, "range": "0.36 eV, 24% of their mean size (0.10 eV without RPBE)"}, "reaction_energy_eV": {"rev-vdW-DF2": 1.29, "r²SCAN+rVV10": 1.42, "optB88-vdW": 1.36, "RPBE": 1.13, "range": "0.29 eV, 22% of their mean size (0.13 eV without RPBE)", "signs": "agree"}, "rates": {"about": "By transition-state theory, at kT/h over the highest in free energy of the top and the two sides, with no tunnelling, diffusion or count of equivalent paths. Where two fragments meet, a constant is per site, and is to be multiplied by both coverages. The adsorbate's atoms vibrate harmonically on a rigid slab, with imaginary modes and those under 50 cm⁻¹ raised to that, which understates the entropy of what is loosely bound.", "°C": [200, 300, 400], "forward": {"rev-vdW-DF2_zero_point_change_to_the_top_eV": -0.03, "rev-vdW-DF2_prefactor_over_the_top_at_300_°C_per_s": "1.3e+14", "log10_rate_constant_per_s": {"rev-vdW-DF2": [-1.6, 1.2, 3.2], "r²SCAN+rVV10": [-2.6, 0.3, 2.4], "optB88-vdW": [-2.2, 0.7, 2.8], "RPBE": [1.1, 3.4, 5.1], "range": [3.7, 3.1, 2.7], "range_without_RPBE": [1.0, 0.9, 0.8]}}, "backward": {"rev-vdW-DF2_zero_point_change_to_the_top_eV": -0.04, "rev-vdW-DF2_prefactor_over_the_top_at_300_°C_per_s": "1.0e+13", "log10_rate_constant_per_s": {"rev-vdW-DF2": [11.2, 11.6, 11.8], "r²SCAN+rVV10": [11.5, 11.8, 12.0], "optB88-vdW": [11.3, 11.7, 11.9], "RPBE": [12.1, 12.3, 12.5], "range": [0.9, 0.7, 0.7], "range_without_RPBE": [0.3, 0.2, 0.2]}}}, "in_rev-vdW-DF2": {"apart": {"MoO2Br2*": "Mo to 2 Mo and 2 Si; Br to 1 Mo (×2); O to 1 Si; O to 1 Mo", "H*": "H to 1 Mo", "MoO2Br*": "Mo to 2 Mo and 2 Si; Br to 1 Mo; O to 1 Mo (×2)", "HBr*": "Br to 1 Mo"}, "along_the_path": {"before": {"eV_against_the_top_on_the_structures_mesh": -1.15, "parting_Mo1–Br2_Å": 2.74, "forming_Br2–H6_Å": 2.72, "bonded": "Mo to 2 Mo and 2 Si; Br to 1 Mo (×2); O to 1 Si; O to 1 Mo; H to 1 Mo and 1 Si"}, "top": {"eV_against_the_top_on_the_structures_mesh": 0.0, "parting_Mo1–Br2_Å": 4.29, "forming_Br2–H6_Å": 1.49, "bonded": "Mo to 2 Mo and 2 Si; Br to 1 Mo (×2); O to 1 Mo"}, "after": {"eV_against_the_top_on_the_structures_mesh": -0.08, "parting_Mo1–Br2_Å": 4.31, "forming_Br2–H6_Å": 1.46, "bonded": "Mo to 2 Mo and 2 Si; Br to 1 Mo (×2); O to 1 Mo"}}, "at_the_top": {"bonds_to_the_slab_Å": {"Mo1–Si(s)": [2.42, 2.72], "Mo1–Mo(s)": [2.87, 3.19], "Br2–Mo(s)": [2.87], "Br3–Mo(s)": [2.73], "O5–Mo(s)": [2.03]}, "own_bonds_Å": {"Mo1–Br3": 2.56, "Mo1–O4": 1.74, "Mo1–O5": 1.86, "Br2–H6": 1.49}, "bader_charge_e": -0.94, "bader_charges_e": {"Mo1": 1.4, "Br2": -0.18, "Br3": -0.49, "O4": -0.83, "O5": -0.98, "H6": 0.14}, "work_function_eV": {"clean": 4.45, "with_it": 4.67}, "d_band_centre_of_the_bonded_atoms_when_clean_eV": -0.11, "largest_move_of_a_slab_atom_Å": 0.18, "wavenumbers_cm-1": "410i 37 46 53 75 91 99 112 122 163 191 217 253 284 411 649 842 1939", "structure_Å": "Mo1 0.00 0.00 2.03; Br2 -4.16 0.78 2.77; Br3 -1.27 -2.12 2.69; O4 1.64 -0.42 2.41; O5 -0.16 1.85 2.08; H6 -3.95 2.11 2.15; Si(s) 0.99 -0.43 -0.13; Si(s) -1.71 0.11 -0.08; Mo(s) 0.04 2.09 0.07; Mo(s) -0.81 -2.32 0.00; Mo(s) -4.23 0.64 -0.10"}}, "run_times": ["a search for a fragment's poses with the learned potential PET-MAD (89 atoms): 1,295 s on 16 vCPUs (AMD EPYC).", "a search for a step's saddles with the learned potential PET-MAD (90 atoms): 2,156 s on 16 vCPUs (Intel Xeon).", "rev-vdW-DF2 search for a saddle and its ends in our DFT code, with the learned potential PET-MAD choosing the steps, 2 runs (90 atoms): 655 to 2,138 s each on 16 vCPUs (AMD EPYC, Intel Xeon).", "rev-vdW-DF2 relaxation of a slab in our DFT code (84 atoms): 23 s on 16 vCPUs (AMD EPYC).", "rev-vdW-DF2 single point on a slab in our DFT code, with a search for lower electronic states, 3 runs (84 to 90 atoms): 35 to 324 s each on 16 vCPUs (AMD EPYC, Intel Xeon).", "r²SCAN+rVV10 single point on a slab in our DFT code, with a search for lower electronic states, 2 runs (84 to 90 atoms): 100 to 251 s each on 16 vCPUs (AMD EPYC, Intel Xeon).", "optB88-vdW single point on a slab in our DFT code, with a search for lower electronic states, 2 runs (84 to 90 atoms): 40 to 63 s each on 16 vCPUs (AMD EPYC, Intel Xeon).", "RPBE single point on a slab in our DFT code, with a search for lower electronic states, 2 runs (84 to 90 atoms): 60 to 101 s each on 16 vCPUs (Intel Xeon).", "searches for saddles and their ends with a learned potential, and not DFT (90 atoms): 20 s on one shared H100.", "rev-vdW-DF2 force constants of an adsorbate by finite differences in our DFT code (90 atoms): 524 s on 16 vCPUs (AMD EPYC)."]}